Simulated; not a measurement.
{"formula": "V2O3(SeO4)2", "space_group": "C2/c", "property": "point defect", "of": {"defect": "Si on V's site"}, "method": {"name": "r²SCAN supercell at one k-point, searched from several starting structures in PBEsol, relaxed in VASP, given its energies by single points in our DFT code, corrected for its size, and set against HSE06's band edges", "program": "VASP 6.6.1 for the supercells' structures, with our DFT code for their energies, our DFT code for the band edges and the permittivity, and pydefect 0.10.1 for the correction", "known_error": "Twenty-four acceptors' levels were 0.26 eV from measured ones on average, and mostly too deep; formation energies were 0.5 eV off for Schottky and Frenkel pairs, nearly all in halides, and a like calculation of neutral oxygen vacancies was 0.8 eV off. All those tests but the oxygen vacancies' had VASP's energies for the supercells, and not our DFT code's. The cells weren't relaxed again in our DFT code, which would usually change the energies only slightly. A capture's relaxation and emission peak are more sensitive to that."}, "notes": ["Charges from +3 to −1 were calculated, in a supercell of 90 atoms whose images lie 9.8 Å apart. There, at one mean-value k-point, away from Γ, VASP relaxed 18 defect structures with PBEsol, and then, with r²SCAN, the best at each charge that the defect held. A relaxation stops, often at its first step in the second functional, once it is predicted to gain under 4 meV more in the first or 8 meV in the second, and that gain is counted. One that runs out of steps may have up to 50 meV left. The size correction (after Kumagai and Oba) uses a static permittivity of 7.6 to 17.9 by axis.", "The remaining notes are on the crystal's structure and ground state.", "In our tests on thirteen oxides of pentavalent V, the gap in r²SCAN was from 13% narrower than the measured one to 30% wider, and more often wider."], "caution": "Some of these results are doubtful; see the notes after them.", "structure": {"cell": {"a": 15.398, "b": 5.567, "c": 9.815, "beta": 111.54}, "sites": [["V", "8f", 0.1214, 0.0863, 0.2933], ["Se", "8f", 0.1467, 0.3647, 0.5995], ["O", "4e", 0, 0.1123, 0.25], ["O", "8f", 0.0909, 0.4059, 0.1254], ["O", "8f", 0.0956, 0.1095, 0.6181], ["O", "8f", 0.1474, 0.3634, 0.4306], ["O", "8f", 0.1514, 0.1157, 0.9113], ["O", "8f", 0.2445, 0.151, 0.2805]], "relaxed_in": "r²SCAN", "starting_structure": "a calculated one from the Materials Project"}, "values": {"host_band_gap_eV": 3.74, "stable_charges": [3, 2, 1, 0, -1], "transition_levels": [{"charges": "+3/+2", "above_valence_band_eV": 0.49, "below_conduction_band_eV": 3.24}, {"charges": "+2/+1", "above_valence_band_eV": 1.8, "below_conduction_band_eV": 1.94}, {"charges": "+1/0", "above_valence_band_eV": null, "below_conduction_band_eV": null}, {"charges": "0/-1", "above_valence_band_eV": 3.03, "below_conduction_band_eV": 0.71}], "formation_energy_with_fermi_level_at_valence_band_top_eV": {"+3": -1.35, "+2": -0.86, "+1": null, "0": 2.75, "-1": 5.78}, "formation_energy_with_fermi_level_in_mid_gap_eV": null, "growth_for_these_energies": {"chemical_potentials_from_elements_at_0_K_eV": {"Si": -9.06, "V": -8.77}, "in_equilibrium_with": ["the phases into which the crystal would decompose, in its place", "solid V₂O₃(SeO₃)₂ from the Materials Project", "solid SiO₂ from the Materials Project", "solid (VO)₂(SeO₃)₃ from the Materials Project"]}, "unpaired_electrons": {"+3": 0, "+2": 1, "+1": null, "0": 1, "-1": 0}, "capture_of_a_carrier": {"charge_before": -1, "captures": "hole", "zero_phonon_line_eV": 3.03, "relaxation_energy_eV": 1.27, "mean_phonon_energy_meV": 82, "huang_rhys_factor": null, "classical_barrier_to_nonradiative_capture_eV": 0.61, "emission_peak_if_radiative_eV": 1.76, "emission_width_at_300_K_eV": 0.79}}, "ground_state": {"method": "r²SCAN", "program": "our DFT code", "energy_above_hull_meV_per_atom": 28, "magnetic_order": "none"}, "notes_on_the_results": {"notes": ["Aligned by the mean electrostatic potential, HSE06's valence-band top lies 0.77 eV below r²SCAN's, and its conduction-band bottom 0.55 eV above r²SCAN's, whose gap is 2.41 eV with the supercell's settings. Unless it is said below, a deep level stays put while those edges move, so its depth changes by that edge's shift.", "The formation energies and levels are from single points in our DFT code with r²SCAN, at the same k-point, on the structures that VASP relaxed: the perfect cell's and the defect's at charges of +3, +2, +1, 0 and −1. The elements' energies are our DFT code's too, as the chemical potentials are. The structures, the spins, the orbitals that decide which states count and the relaxation that follows a capture are VASP's. So are r²SCAN's own gap and band edges above, and the energy by which the perfect crystal traps a carrier, which therefore compares only roughly with the energies here.", "At a charge of −1, it has 4 O at 1.54 to 1.87 Å, where V had 4 O at 1.56 to 1.98 Å, and lies 0.4 Å off the site. At a charge of 0, with one unpaired electron and 82% of the atoms' spin on one O, it has 6 O at 1.68 to 1.91 Å, where V had 5 O at 1.56 to 1.99 Å, and lies 0.3 Å off the site. At a charge of +1, it has 6 O at 1.72 to 1.84 Å, where V had 4 O at 1.56 to 1.99 Å, and lies 0.5 Å off the site, and one O atom has moved 1.1 Å off its site, and two O have formed a bond of 1.53 Å. At a charge of +2, with one unpaired electron and 88% of the atoms' spin on two O, it has 6 O at 1.68 to 1.89 Å, where V had 3 O at 1.56 to 1.95 Å, and lies 0.6 Å off the site, and one O atom has moved 1.2 Å off its site, and two O have formed a bond of 1.38 Å. At a charge of +3, it has 5 O at 1.67 to 1.80 Å, where V had 3 O at 1.56 to 1.95 Å (of which 1 O is now 2.30 Å away), and lies 0.7 Å off the site, and one O atom has moved 1.3 Å off its site, and two O have formed a bond of 1.44 Å.", "By these energies the crystal can't form from O₂ at 1000 K and 1 bar (−1.10 eV for O), so, of the growths that its competing phases allow, the one that needs the least of that gas is taken, whether or not it is the best. These energies put the crystal 24 meV per atom above its competing phases of other formulas, which is within the functional's error, so it is taken as level with them, which narrows the chemical potentials' range or fixes them.", "At a charge of −1 the defect can capture a hole from the valence-band top, which frees 3.03 eV. The atoms then move, by 5.7 amu^½ Å in mass-weighted distance, and give 1.27 eV to phonons, so the emission peaks at 1.76 eV. Of that relaxation, 0.29 eV is the correction for the cell's size, mostly for the ions' polarisation beyond it. The motion and its forces are only those within the cell. By the forces that set off that motion, the phonons' mean energy is 82 meV, and so the Huang–Rhys factor is 15. That makes the band 0.76 eV wide at half its height in the cold, and 0.79 eV at 300 K. The two states' parabolas cross 0.61 eV up, which is the classical barrier to capture without light. Any error in HSE06's gap passes into these energies. Stiff modes rule the phonons' mean energy, and far softer ones the atoms' motion, so that Huang–Rhys factor can't be trusted. The hole is taken from its band's edge, though by this method it first traps itself in this crystal, by 0.67 eV, which would lower the zero-phonon line by as much. In our tests in GaN, this method's emission peaks were 0.15 to 0.9 eV too low.", "Not every starting structure settled in the search for a distortion that traps a hole at a charge of −1, so a lower state at a charge of 0 may have been missed.", "These further numbers aren't settled. At a charge of 0 the search for a trapped hole found one that is bound by 2.62 eV, but its level reached the gap's other edge, where this method can't follow it. The distortion that traps the hole costs 0.30 eV, so that its light would peak at 0.82 eV.", "With the Fermi level near enough to the valence-band top its energy is below zero, so it would form until it had pushed the Fermi level back.", "The level (+3/+2) lies inside r²SCAN's own valence band, and would leave the gap if it moved with that edge to HSE06's. By this method, the last hole at a charge of +3 is bound hardly more deeply, if at all, than one that traps itself in the perfect crystal, which gains 0.67 eV with its self-interaction avoided. So it may belong or pass to the host, and that charge may not be stable. The charge +1 is stable by only 0.01 eV, which is within this method's error, so it may not be stable at all. This Si has no valence electron left to give once the defect's charge is −1, so at +1 and +3 the further holes are on the host's atoms. Only the nearest neighbours are listed, so longer bonds may be left out. In such a compound of V, HSE06's gap may be too wide as well as too narrow, and the levels' depths err with it. The edges' error also passes into the formation energies of charged states, and of those with a shallow or localised carrier.", "With two or more holes, this defect may have a lower structure than the search found, since two O atoms can then bond, and not every pair was tried. So the values that this is likeliest to change aren't given, and the others are for the structures that were found."]}, "run_times": {"this_property": ["Our DFT code, r²SCAN single point, 7 runs: from 16 s (30 atoms, 30 k-points) to 2.1 min (90 atoms, 1 k-point, spin-polarised, charged cell) on 4 vCPUs (Intel Xeon), summing to 7.0 min.", "Our DFT code, HSE06 single point with band energies (30 atoms, 30 k-points, bands at 2 k-points): 4.3 min on 16 vCPUs (AMD EPYC).", "Our DFT code, r²SCAN single point with band energies (30 atoms, 60 k-points, bands at 4 k-points): 10 s on 16 vCPUs (AMD EPYC).", "Our DFT code, r²SCAN DFPT Γ-point phonons, permittivity and Born charges with their ground state (30 atoms, 36 k-points, further k-points of its own for the field's response): 6 s on one H100 GPU.", "pydefect, finite-size charge corrections, 31 runs: 2 to 4 s each on 4 vCPUs, summing to 81 s.", "Its runs, timed or not, include those on the perfect crystal, and any on an element, but not those behind its hull of competing phases."]}}